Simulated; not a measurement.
{"formula": "LaSc5Sb6", "space_group": "C2/m", "property": "relaxed structure and formation energy", "method": {"name": "r²SCAN+rVV10", "program": "dft"}, "notes": ["A learned potential took the relaxation's first steps, and DFT finished it. No distortion of lower symmetry was looked for, except any that an order of spins or orbitals brings, so the crystal may be unstable against one.", "The values with spin–orbit coupling rest on a further run, with no atom moved. All the others leave it out.", "The hull is built from a list of measured and predicted phases of these elements, in the same method. Most of those were relaxed by a learned potential and then loosely by DFT, which in a few left the potential's cell as it was.", "In our tests the cohesive energies of 22 transition metals missed by 0.4 eV per atom on average, and a compound carries its elements' errors in proportion.", "The states at the Fermi level are averaged over about 0.1 eV.", "A label such as Sc1 counts that element's sites, in the structure's order.", "The formation energy is relative to double hcp La, hcp Sc (ferromagnetic in r²SCAN+rVV10, unlike the real metal; the moments lower that metal by about 40 meV per Sc atom) and rhombohedral Sb.", "Our list of phases has no other structure of this formula, so none was compared."], "values": {"formation_energy_eV_per_atom": -1.161, "energy_above_hull_meV_per_atom": 34, "cohesive_energy_eV_per_atom": 4.67, "band_gap_eV": 0.0, "states_at_fermi_level_per_eV_per_atom": 0.14, "unenhanced_sommerfeld_coefficient_mJ_per_K2_per_mol_of_atoms": 0.33, "density_g_per_cm3": 5.66, "volume_Å3_per_atom": 26.75, "magnetic_order": "none", "formation_energy_with_spin_orbit_eV_per_atom": -1.162, "band_gap_with_spin_orbit_eV": 0.0, "states_at_fermi_level_with_spin_orbit_per_eV_per_atom": 0.14, "dimensions_of_bonding": 3, "is_polar": false, "nearest_neighbours_Å": {"Sc–Sb": 2.87, "La–Sb": 3.12}, "neighbours": {"La": "6 Sb (2 at 3.12 and 4 at 3.14 Å) [octahedron]", "Sc1": "6 Sb (2 at 2.87 and 4 at 2.99 Å) [octahedron, angles 84 to 96°]", "Sc2": "6 Sb (2 at 2.97, 2 at 2.98 and 2 at 3.00 Å) [octahedron, angles 87 to 96°]", "Sc3": "6 Sb (2 at 2.90, 2 at 2.96 and 2 at 3.01 Å) [octahedron, angles 86 to 96°]", "Sb1": "5 Sc (1 at 2.87, 2 at 2.96 and 2 at 2.98 Å) and 1 La at 3.12 Å", "Sb2": "5 Sc at 2.90 to 3.01 Å and 1 La at 3.14 Å"}, "lowest_mixture_of_other_formulas": [{"formula": "ScSb", "space_group": "Fm-3m", "share_of_atoms": 0.833, "formation_energy_eV_per_atom": -1.13, "structure_is_from": "the Materials Project"}, {"formula": "LaSb", "space_group": "Fm-3m", "share_of_atoms": 0.167, "formation_energy_eV_per_atom": -1.52, "structure_is_from": "the Materials Project"}], "energy_above_that_mixture_meV_per_atom": 34}, "structure": {"cell": {"a": 7.322, "b": 12.689, "c": 7.338, "beta": 109.66}, "sites": [["La", "2a", 0, 0, 0], ["Sc", "2d", 0, 0.5, 0.5], ["Sc", "4g", 0, 0.3314, 0], ["Sc", "4h", 0, 0.1597, 0.5], ["Sb", "4i", 0.2654, 0, 0.7443], ["Sb", "8j", 0.2374, 0.3249, 0.7381]], "relaxed_in": "r²SCAN+rVV10", "before_relaxation": {"source": "a calculated one from the Alexandria database", "space_group": "C2/m", "cell": {"a": 7.348, "b": 12.753, "c": 7.367, "beta": 109.72}, "sites": [["La", "2a", 0, 0, 0], ["Sc", "2d", 0, 0.5, 0.5], ["Sc", "4g", 0, 0.3309, 0], ["Sc", "4h", 0, 0.1588, 0.5], ["Sb", "4i", 0.2661, 0, 0.7454], ["Sb", "8j", 0.2372, 0.325, 0.7376]]}}, "notes_on_the_results": {"notes": ["No lower state came from starting with parallel spins."], "on_the_method": {"known_error": "On compounds with a large volume per atom in our tests, it missed measured formation enthalpies by 0.06 eV per atom and volumes by 1.7% on average. Its competing phases and elements may have used any of our builds. Put on one zero, their energies agreed within 0.13 meV per atom in nine of ten, but about one magnetic run in fifty ended in another state."}}, "run_times": {"relaxation_and_ground_state": ["The learned potential PET-MAD, first guess at the structure, which DFT may not use (12 atoms): 14 s on 4 vCPUs (AMD EPYC).", "r²SCAN+rVV10 single point (12 atoms, 3×3×3 k-mesh, spin-polarised): 23 s on 4 vCPUs (Intel Xeon).", "r²SCAN+rVV10 single point, 4 runs (12 atoms): from 7 s (108 k-points, light settings) to 20 s (288 k-points) on 16 vCPUs (Intel Xeon), summing to 56 s.", "r²SCAN+rVV10 relaxation (12 atoms, 5×5×5 k-mesh, 5 steps): 27 s on 16 vCPUs (Intel Xeon).", "r²SCAN+rVV10 single point with band energies (12 atoms, 135 k-points, bands at 241 k-points): 26 s on 16 vCPUs (Intel Xeon).", "r²SCAN+rVV10 single point with density of states (12 atoms, 4×4×4 k-mesh, 8×8×8 k-mesh for the density of states): 28 s on 16 vCPUs (Intel Xeon).", "r²SCAN+rVV10+SOC single point with density of states (12 atoms, 4×4×4 k-mesh, 8×8×8 k-mesh for the density of states): 56 s on 16 vCPUs (Intel Xeon).", "Together these used 54 vCPU-minutes."]}}